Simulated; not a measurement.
{"formula": "CaAg2Au", "space_group": "Cmcm", "property": "Bader charges", "method": {"name": "r²SCAN, with Bader's analysis of the density", "program": "our DFT code", "known_error": "In our tests on over 100 crystals, our DFT code's and VASP's mean charges of an element differed by 0.01 e in the median, and by about 0.3 e at most, in perchlorates, where our DFT code's match a calculation with all the electrons."}, "notes": ["A Bader charge is not an oxidation state: in a salt it's usually smaller, and in an alloy it also counts how the atoms share the space.", "Our own script averages the atoms' charges, and gives any maximum of the density on a bond between two like atoms of a non-metal or metalloid to those atoms.", "Electrons between the atoms, as in an electride, count as an atom's unless the density has a maximum there.", "The values leave out spin–orbit coupling."], "structure": {"cell": {"a": 4.467, "b": 10.227, "c": 7.526}, "sites": [["Ca", "4c", 0, 0.0742, 0.25], ["Ag", "8f", 0, 0.3716, 0.0589], ["Au", "4c", 0, 0.7806, 0.25]], "relaxed_in": "r²SCAN", "starting_structure": "a calculated one from the Alexandria database"}, "values": {"mean_charges_e": {"Ca": 1.44, "Ag": -0.32, "Au": -0.81}, "mean_basin_volumes_Å3": {"Ca": 14.3, "Ag": 23.1, "Au": 25.4}}, "ground_state": {"method": "r²SCAN", "program": "our DFT code", "energy_above_hull_meV_per_atom": 43, "magnetic_order": "none"}, "run_times": {"this_property": ["Our DFT code, r²SCAN single point with Bader charges (8 atoms, 540 k-points): 15 s on 4 vCPUs (AMD EPYC)."]}}